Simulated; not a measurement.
{"formula": "MnCN2", "space_group": "R-3m", "property": "Bader charges", "method": {"name": "r²SCAN, with Bader's analysis of the density", "program": "our DFT code", "known_error": "In our tests on over 100 crystals, our DFT code's and VASP's mean charges of an element differed by 0.01 e in the median, and by about 0.3 e at most, in perchlorates, where our DFT code's match a calculation with all the electrons."}, "notes": ["A Bader charge is not an oxidation state: in a salt it's usually smaller, and in an alloy it also counts how the atoms share the space.", "Our own script averages the atoms' charges, and gives any maximum of the density on a bond between two like atoms of a non-metal or metalloid to those atoms.", "The remaining notes are on the crystal's structure and ground state.", "A real form can lie above another if it is made at high pressure or temperature. DFT can also misrank two forms, as r²SCAN puts rutile above anatase, and hcp Co above bcc.", "r²SCAN can choose the wrong magnetic order, or give one to a crystal that really has none."], "caution": "The crystal's structure or ground state is in some doubt; see the notes after the results.", "structure": {"cell": {"a": 3.325, "c": 14.279}, "sites": [["Mn", "3a", 0, 0, 0], ["C", "3b", 0, 0, 0.5], ["N", "6c", 0, 0, 0.4139]], "relaxed_in": "r²SCAN", "starting_structure": "a measured one from the Crystallography Open Database"}, "values": {"mean_charges_e": {"Mn": 1.5, "C": 1.75, "N": -1.62}, "mean_basin_volumes_Å3": {"Mn": 10.0, "C": 6.4, "N": 14.6}}, "ground_state": {"method": "r²SCAN", "program": "our DFT code", "energy_above_hull_meV_per_atom": 6, "magnetic_order": "antiferromagnetic"}, "notes_on_the_results": {"notes": ["The remaining notes are on the crystal's structure and ground state.", "The crystal lies 6 meV per atom above another structure of this formula, one from our own calculations in space group P6_3/mmc.", "Without a U, the gap in r²SCAN of a compound with moments on an open d shell can be several times too narrow."]}, "run_times": {"this_property": ["Our DFT code, r²SCAN single point with Bader charges (8 atoms, 432 k-points, spin-polarised): 10 s on 4 vCPUs (AMD EPYC)."]}}